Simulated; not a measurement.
{"formula": "CuCoTe6", "space_group": "R-3", "property": "relaxed structure and formation energy", "method": {"name": "r²SCAN", "program": "dft", "known_error": "On compounds other than oxides and halides in our tests, it missed measured formation enthalpies by 0.06 eV per atom and volumes by 1.6% on average. Its competing phases and elements may have used any of our builds. Put on one zero, their energies agreed within 0.13 meV per atom in nine of ten, but about one magnetic run in fifty ended in another state."}, "notes": ["A learned potential took the relaxation's first steps, and DFT finished it. No distortion of lower symmetry was looked for, except any that an order of spins or orbitals brings, so the crystal may be unstable against one.", "The values with spin–orbit coupling rest on a further run, with no atom moved. All the others leave it out.", "The hull is built from a list of measured and predicted phases of these elements, in the same method. Most of those were relaxed by a learned potential and then loosely by DFT, which in a few left the potential's cell as it was.", "In our tests the cohesive energies of 22 transition metals missed by 0.4 eV per atom on average, and a compound carries its elements' errors in proportion.", "The states at the Fermi level are averaged over about 0.1 eV.", "The formation energy is relative to fcc Cu, ferromagnetic fcc Co (lower in r²SCAN than its usual form) and trigonal Te.", "Our list of phases has no other structure of this formula, so none was compared."], "values": {"formation_energy_eV_per_atom": 0.057, "energy_above_hull_meV_per_atom": 142, "cohesive_energy_eV_per_atom": 2.72, "band_gap_eV": 0.0, "states_at_fermi_level_per_eV_per_atom": 0.54, "unenhanced_sommerfeld_coefficient_mJ_per_K2_per_mol_of_atoms": 1.26, "density_g_per_cm3": 7.45, "volume_Å3_per_atom": 24.75, "magnetic_order": "none", "formation_energy_with_spin_orbit_eV_per_atom": 0.053, "band_gap_with_spin_orbit_eV": 0.0, "states_at_fermi_level_with_spin_orbit_per_eV_per_atom": 0.54, "dimensions_of_bonding": 3, "is_polar": false, "nearest_neighbours_Å": {"Co–Te": 2.54, "Cu–Te": 2.72}, "neighbours": {"Cu": "6 Te at 2.72 Å [CuTe₆ octahedron, angles 80 to 100°]", "Co": "6 Te at 2.54 Å [CoTe₆ octahedron, angles 85 to 95°]", "Te": "1 Co at 2.54 Å, 1 Cu at 2.72 Å (Co–Te–Cu 123°) and 1 Te at 3.14 Å"}, "lowest_mixture_of_other_formulas": [{"formula": "CuCo2Te4", "space_group": "Fd-3m", "share_of_atoms": 0.438, "formation_energy_eV_per_atom": -0.17, "structure_is_by_analogy": true}, {"formula": "Te", "share_of_atoms": 0.438}, {"formula": "CuTe", "space_group": "C2/m", "share_of_atoms": 0.125, "formation_energy_eV_per_atom": -0.091, "structure_is_from": "our own calculations"}], "energy_above_that_mixture_meV_per_atom": 142}, "structure": {"cell": {"a": 6.636, "c": 15.573}, "sites": [["Cu", "3a", 0, 0, 0], ["Co", "3b", 0, 0, 0.5], ["Te", "18f", 0.0086, 0.3665, 0.918]], "relaxed_in": "r²SCAN", "before_relaxation": {"source": "a calculated one from the Alexandria database", "space_group": "R-3", "cell": {"a": 6.613, "c": 15.734}, "sites": [["Cu", "3a", 0, 0, 0], ["Co", "3b", 0, 0, 0.5], ["Te", "18f", 0.0121, 0.3672, 0.9173]]}}, "notes_on_the_results": {"notes": ["Through its 6 Te, Cu shares corners with 6 Co. Through its 6 Te, Co shares corners with 6 Cu.", "The CuTe in the mixture lies 12 meV per atom below a measured form, which is in space group Pmmn (COD 1526237).", "No lower state came from starting with parallel or opposed spins."]}, "run_times": {"relaxation_and_ground_state": ["The learned potential PET-OMat, first guess at the structure, which DFT may not use (8 atoms): 8 s on 4 vCPUs (Intel Xeon).", "r²SCAN single point, 9 runs (8 atoms): from 9 s (6×6×6 k-mesh, light settings) to 30 s (8×8×8 k-mesh) on 4 vCPUs (Intel Xeon), summing to 2.5 min.", "r²SCAN single point, 6 runs (16 atoms, spin-polarised, light settings): from 10 s (81 k-points) to 66 s (108 k-points) on 16 vCPUs (Intel Xeon), summing to 4.0 min.", "r²SCAN relaxation (8 atoms, 6×6×6 k-mesh, 7 steps): 15 s on 16 vCPUs (Intel Xeon).", "r²SCAN single point with band energies (8 atoms, 6×6×6 k-mesh, bands at 172 k-points): 15 s on 16 vCPUs (Intel Xeon).", "r²SCAN single point with density of states (8 atoms, 98 k-points, 784-point k-mesh for the density of states): 7 s on 16 vCPUs (Intel Xeon).", "r²SCAN+SOC single point with density of states (8 atoms, 98 k-points, 784-point k-mesh for the density of states): 19 s on 16 vCPUs (Intel Xeon).", "Together these used 89 vCPU-minutes."]}}